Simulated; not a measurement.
{"formula": "C5H5NO3SZn", "space_group": "P2_1/c", "property": "relaxed structure and formation energy", "method": {"name": "r²SCAN+rVV10", "program": "dft", "known_error": "On molecular and organic crystals with hydrogen in our tests, none with a Hubbard U, it put 14 formation energies 0.1 eV per atom below their measured enthalpies, and made volumes 5% too small, on average. Its competing phases and elements may have used any of our builds. Put on one zero, their energies agreed within 0.13 meV per atom in nine of ten, but about one magnetic run in fifty ended in another state."}, "notes": ["The hull is built from a list of measured and predicted phases of these elements, in the same method. Most of those were relaxed by a learned potential and then loosely by DFT, which in a few left the potential's cell as it was.", "The formation energy leaves out zero-point energy, which matters with so much hydrogen.", "An organic compound can lie far above the hull and still keep, since its bonds change only over high barriers.", "The groups are judged by their atoms' distances, and leave out bonds to metals.", "A label such as H1 counts that element's sites, in the structure's order.", "The formation energy is relative to N₂ molecules, H₂ molecules, hcp Zn, graphite, O₂ molecules and orthorhombic S₈.", "Our list of phases has no other structure of this formula, so none was compared.", "The gap in r²SCAN+rVV10 is typically 20 to 30% too narrow, by our tests."], "structure": {"cell": {"a": 5.027, "b": 7.706, "c": 17.409, "beta": 96.29}, "sites": [["N", "4e", 0.2258, 0.0898, 0.3026], ["H", "4e", 0.1167, 0.0566, 0.7192], ["H", "4e", 0.1197, 0.0459, 0.863], ["H", "4e", 0.2496, 0.1158, 0.0821], ["H", "4e", 0.4008, 0.7566, 0.3279], ["H", "4e", 0.4284, 0.7351, 0.185], ["Zn", "4e", 0.2095, 0.0791, 0.4191], ["C", "4e", 0.0388, 0.4834, 0.6744], ["C", "4e", 0.038, 0.4889, 0.7539], ["C", "4e", 0.2426, 0.1069, 0.144], ["C", "4e", 0.4234, 0.1756, 0.2732], ["C", "4e", 0.4382, 0.1866, 0.1945], ["O", "4e", 0.1698, 0.6222, 0.07], ["O", "4e", 0.2529, 0.6673, 0.9367], ["O", "4e", 0.43, 0.2729, 0.4572], ["S", "4e", 0.2697, 0.7593, 0.015]], "relaxed_in": "r²SCAN+rVV10", "before_relaxation": {"source": "a measured one from the Crystallography Open Database", "space_group": "P2_1/c", "cell": {"a": 4.94, "b": 8.782, "c": 17.111, "beta": 96.39}, "sites": [["N", "4e", 0.2181, 0.0734, 0.298], ["H", "4e", 0.0776, 0.0709, 0.7271], ["H", "4e", 0.0828, 0.0722, 0.8617], ["H", "4e", 0.2205, 0.0859, 0.0818], ["H", "4e", 0.4704, 0.7271, 0.3357], ["H", "4e", 0.4819, 0.7179, 0.2027], ["Zn", "4e", 0.2045, 0.0662, 0.4175], ["C", "4e", 0.04, 0.5111, 0.6692], ["C", "4e", 0.0463, 0.5097, 0.7503], ["C", "4e", 0.221, 0.0809, 0.1361], ["C", "4e", 0.3947, 0.1595, 0.265], ["C", "4e", 0.4022, 0.1657, 0.1852], ["O", "4e", 0.1771, 0.6122, 0.0712], ["O", "4e", 0.2467, 0.6506, 0.9356], ["O", "4e", 0.4194, 0.2381, 0.4599], ["S", "4e", 0.2765, 0.7301, 0.0145]]}}, "values": {"formation_energy_eV_per_atom": -0.462, "energy_above_hull_meV_per_atom": 263, "cohesive_energy_eV_per_atom": 4.73, "band_gap_eV": 2.97, "gap_is_direct": false, "least_direct_gap_eV": 3.22, "density_g_per_cm3": 2.22, "volume_Å3_per_atom": 10.47, "magnetic_order": "none", "covalent_groups_of_non_metals_per_formula_unit": {"C5H5N": 1, "SO3": 1}, "dimensions_of_bonding": 1, "is_polar": false, "nearest_neighbours_Å": {"H–C": 1.08, "N–C": 1.34, "O–S": 1.53, "Zn–O": 1.93}, "neighbours": {"N": "2 C at 1.34 Å (119° apart) and 1 Zn at 2.04 Å", "H1, H2, H3, H4 and H5": "1 C at 1.08 Å", "Zn": "3 O (2 at 1.93 and 1 at 1.96 Å) and 1 N at 2.04 Å [ZnO₃N, with angles of 100 to 131°]", "C1, C3 and C5": "1 H at 1.08 Å and 2 C at 1.38 to 1.39 Å (C–C–C 119°)", "C2 and C4": "1 H at 1.08 Å, 1 N at 1.34 Å and 1 C at 1.38 to 1.39 Å (N–C–C 122 to 123°)", "O1, O2 and O3": "1 S at 1.53 to 1.55 Å and 1 Zn at 1.93 to 1.96 Å (S–O–Zn 124 to 126°)", "S": "3 O (1 at 1.53, 1 at 1.54 and 1 at 1.55 Å)"}, "shortest_distances_of_other_pairs_Å": {"Zn–Zn": 3.89}, "lowest_mixture_of_other_formulas": [{"formula": "NH4HCO3", "space_group": "Pccn", "share_of_atoms": 0.625, "formation_energy_eV_per_atom": -0.965, "structure_is_from": "the Materials Project"}, {"formula": "C", "share_of_atoms": 0.25}, {"formula": "ZnS", "space_group": "F-43m", "share_of_atoms": 0.125, "formation_energy_eV_per_atom": -0.973, "structure_is_from": "the Materials Project"}], "energy_above_that_mixture_meV_per_atom": 263}, "measured": ["The calculation began from the structure of COD 4339280 (Austria et al., Inorganic Chemistry, 2007, doi:10.1021/ic070325h).", "Measured: volume 11.53 Å³/atom (273 K, diffraction)."], "notes_on_the_results": {"notes": ["DFT reaches this structure both by itself and after a learned potential has taken the relaxation's first steps. No distortion of lower symmetry was looked for, except any that an order of spins or orbitals brings, so the crystal may be unstable against one.", "Its volume ends 9% smaller and its cell's b ends 12% shorter than in the measured structure from which it began. The calculation leaves out thermal and zero-point expansion.", "Through its 1 N and 3 O, Zn shares corners with 3 S. Through its 3 O, S shares corners with 3 Zn. That count leaves out C.", "The strongest bonds, judged by their lengths, form chains, and the shortest contact between those is H–O at 2.19 Å. Between atoms other than H it is C–O at 3.11 Å.", "The relaxed crystal is itself among the listed phases, and the Materials Project or the COD lists a sample in its space group.", "No moments survive from a start with parallel spins.", "The band gap is indirect, from Γ to the zone-boundary point k = (0.5, 0, 0). The least direct gap lies at Γ. Here k is in the reciprocal axes of the conventional cell."]}, "run_times": {"relaxation_and_ground_state": ["The learned potential PET-MAD, first guess at the structure, which DFT may not use (64 atoms): 2.0 min on 4 vCPUs (AMD EPYC).", "r²SCAN+rVV10 single point, 2 runs (64 atoms, 16 k-points, spin-polarised): 17 to 19 s each on 16 vCPUs (AMD EPYC).", "r²SCAN+rVV10 relaxation, 5 runs (64 atoms): from 12 s (12 k-points, 3 steps) to 62 s (16 k-points, 15 steps) on 16 vCPUs (AMD EPYC), summing to 2.7 min.", "r²SCAN+rVV10 single point with band energies, 2 runs (64 atoms, 16 k-points): 26 s (bands at 49 k-points) and 26 s (bands at 42 k-points) on 16 vCPUs (AMD EPYC).", "Together these used 75 vCPU-minutes."]}}